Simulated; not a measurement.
{"formula": "CsCe(CO3)2", "space_group": "C2/c", "property": "Bader charges", "method": {"name": "r²SCAN+U (U = 1 eV on Ce), with Bader's analysis of the density", "program": "our DFT code", "known_error": "In our tests on over 100 crystals, our DFT code's and VASP's mean charges of an element differed by 0.01 e in the median, and by about 0.3 e at most, in perchlorates, where our DFT code's match a calculation with all the electrons."}, "notes": ["A Bader charge is not an oxidation state: in a salt it's usually smaller, and in an alloy it also counts how the atoms share the space.", "Our own script averages the atoms' charges, and gives any maximum of the density on a bond between two like atoms of a non-metal or metalloid to those atoms.", "The remaining notes are on the crystal's structure and ground state.", "In our tests on UO₂, CeO₂ and CeF₃, the gap in r²SCAN+U was about 1 to 3 eV too narrow (against the measured gaps in Chen and Kaltsoyannis, J. Phys. Chem. C 126, 11426, 2022; Lukens et al., Chemical Science, 2023; and Itoh et al., Journal of Luminescence, 2009).", "r²SCAN+U can choose the wrong magnetic order, or give one to a crystal that really has none."], "caution": "The crystal's structure or ground state is in some doubt; see the notes after the results.", "values": {"mean_charges_e": {"Cs": 0.9, "Ce": 2.3, "C": 2.35, "O": -1.32}, "mean_basin_volumes_Å3": {"Cs": 34.0, "Ce": 18.0, "C": 3.2, "O": 16.2}}, "structure": {"cell": {"a": 9.268, "b": 9.67, "c": 7.472, "beta": 111.61}, "sites": [["Cs", "4e", 0, 0.1066, 0.25], ["Ce", "4e", 0, 0.6043, 0.25], ["C", "8f", 0.2227, 0.3799, 0.2456], ["O", "8f", 0.0885, 0.3821, 0.1037], ["O", "8f", 0.1768, 0.2129, 0.7424], ["O", "8f", 0.2477, 0.4749, 0.3733]], "relaxed_in": "r²SCAN+U (U = 1 eV on Ce)", "starting_structure": "a calculated one from the Alexandria database"}, "ground_state": {"method": "r²SCAN+U", "program": "our DFT code", "energy_above_hull_meV_per_atom": 0, "magnetic_order": "ferromagnetic", "kind_of_order_is_decided_in_this_method": false}, "notes_on_the_results": {"notes": ["The remaining notes are on the crystal's structure and ground state.", "The magnetic order is undecided, since the lowest states are too close to rank with confidence."]}, "run_times": {"this_property": ["Our DFT code, r²SCAN+U single point with Bader charges (20 atoms, 144 k-points, spin-polarised): 64 s on 16 vCPUs (Intel Xeon)."]}}